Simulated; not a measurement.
{"formula": "AlC4N2H4Br3", "space_group": "C2/c", "property": "electric field gradients and quadrupole couplings", "method": {"name": "r²SCAN+rVV10", "program": "dft", "known_error": "In our tests on 74 crystals, 83 quadrupole couplings of various elements lay typically 10% from the measured ones, and within 25% four times in five, though small ones can be far off."}, "notes": ["The gradients are for atoms at rest. Vzz is the tensor's principal value of largest size. A coupling is the size of eQVzz/h, for the isotope's tabulated quadrupole moment Q (Stone, IAEA, INDC(NDS)-0833, 2021). A site's number counts its element's sites in the structure's order.", "Our tests had no ²H, and no ¹⁴N in a molecule. Where water or a CH₃, NH₃ or NH₄ group turns, a measured coupling is an average, and can be far smaller.", "The remaining notes are on the crystal's structure and ground state.", "The gap in r²SCAN+rVV10 is typically 20 to 30% too narrow, by our tests."], "caution": "Some of these results are doubtful; see the notes after them.", "structure": {"cell": {"a": 11.09, "b": 6.696, "c": 11.673, "beta": 103.91}, "sites": [["Al", "4e", 0, 0.2142, 0.25], ["C", "8f", 0.1691, 0.0998, 0.4857], ["C", "8f", 0.2361, 0.384, 0.4131], ["N", "8f", 0.1548, 0.2331, 0.3981], ["H", "8f", 0.1051, 0.0245, 0.9746], ["H", "8f", 0.2258, 0.4943, 0.3438], ["Br", "4e", 0, 0.8666, 0.25], ["Br", "8f", 0.1141, 0.3655, 0.1291]], "relaxed_in": "r²SCAN+rVV10", "starting_structure": "a measured one from the Crystallography Open Database"}, "values": {"sites": {"Al": {"Vzz_1e21_V_per_m2": -0.7, "asymmetry": 0.78, "isotope": "27Al", "quadrupole_coupling_size_MHz": 2.47, "highest_NQR_line_MHz": 0.677}, "C1": {"Vzz_1e21_V_per_m2": 3.2, "asymmetry": 0.93}, "C2": {"Vzz_1e21_V_per_m2": 3.24, "asymmetry": 0.95}, "N": {"Vzz_1e21_V_per_m2": -6.65, "asymmetry": 0.43, "isotope": "14N", "quadrupole_coupling_size_MHz": 3.29, "highest_NQR_line_MHz": 2.82}, "H1": {"Vzz_1e21_V_per_m2": 2.74, "asymmetry": 0.07, "isotope": "2H", "quadrupole_coupling_size_MHz": 0.19, "highest_NQR_line_MHz": 0.145}, "H2": {"Vzz_1e21_V_per_m2": 2.74, "asymmetry": 0.08, "isotope": "2H", "quadrupole_coupling_size_MHz": 0.19, "highest_NQR_line_MHz": 0.146}, "Br1": {"Vzz_1e21_V_per_m2": 27.3, "asymmetry": 0.23, "Vzz_axis": "along b (towards a neighbouring Al)", "isotope": "79Br", "quadrupole_coupling_size_MHz": 204, "highest_NQR_line_MHz": 103}, "Br2": {"Vzz_1e21_V_per_m2": 27.5, "asymmetry": 0.36, "Vzz_axis": "towards a neighbouring Al", "isotope": "79Br", "quadrupole_coupling_size_MHz": 205, "highest_NQR_line_MHz": 105}}}, "ground_state": {"method": "r²SCAN+rVV10", "program": "dft", "energy_above_hull_meV_per_atom": 199, "magnetic_order": "none"}, "notes_on_the_results": {"notes": ["By Löwdin's projections, Br1's p orbital along the axis of Vzz holds 1.65 electrons, and the two across it 1.91 each on average; Br2's p orbital along the axis of Vzz holds 1.65 electrons, and the two across it 1.91 each on average. These counts move charge from anions to cations, so they compare only between sites with like neighbours, and to about 0.03 electron. In our tests such counts followed large changes of a gradient, but not always those of about 10%.", "Where the asymmetry is near 1, Vzz's sign and axis say little."]}, "run_times": {"this_property": ["r²SCAN+rVV10 single point with electric field gradients (28 atoms, 108 k-points): 9 s on 16 vCPUs (AMD EPYC).", "r²SCAN+rVV10 single point (28 atoms, 108 k-points): 14 s on 16 vCPUs (AMD EPYC).", "Together these used 6.1 vCPU-minutes."]}}